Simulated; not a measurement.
{"formula": "Fe2NiAl", "space_group": "F-43m", "property": "optical response and colour of a metal", "method": {"name": "r²SCAN", "program": "dft", "known_error": "In our tests on 21 metals, its reflectance near 633 nm missed the measured one by 4 percentage points in the median, but by 19 to 28 in copper, TiN and AuAl₂, and in an earlier test by 38 in VN."}, "notes": ["The spectrum is that of independent particles, without local fields or spin–orbit coupling. The free electrons' damping isn't calculated, but taken as 0.1 eV. The transitions between bands are smeared by 0.1 eV, and their lifetimes, which would smooth peaks and dips, are left out.", "A reflectance is a flat surface's at normal incidence, and the colour is that of its mirror reflection in daylight. They and ε are means over polarisations. The film is free-standing and has that mean ε, and the sunlight is AM1.5G. The sphere is far smaller than the wavelength, and a value for a range is a mean over photon energy. The dip is the lowest clear local minimum from 390 to 750 nm, and its place is only rough.", "These are the figures of the magnetic order that is given, and can change much with that order. The plasma energy and colour can be far off if the moments are false.", "The lowest plasmon is taken as the first energy at which ε₁ rises through zero with an ε₂ under 2, or under 5 if that zero is sharp. The strongest peak of energy loss can lie far higher. Over 8 eV ε₁ often grazes zero, so the plasmon can be many eV wide, and another zero could have counted. Its energy hasn't been tested against measurement.", "The remaining notes are on the crystal's structure and ground state.", "r²SCAN puts the magnetic metals Cr, Fe and Co too low in energy beside many of their compounds, so one that has been made can seem unstable, most of all where that element is among its competing phases.", "r²SCAN can give a metal moments that are too large, or that the real one lacks, and can choose the wrong order."], "structure": {"cell": {"a": 5.704}, "sites": [["Fe", "4a", 0, 0, 0], ["Fe", "4c", 0.25, 0.25, 0.25], ["Ni", "4b", 0.5, 0.5, 0.5], ["Al", "4d", 0.75, 0.75, 0.75]], "relaxed_in": "r²SCAN", "starting_structure": "a calculated one from the Open Quantum Materials Database"}, "values": {"unscreened_plasma_energy_of_free_electrons_eV": 5.62, "lowest_plasmon_eV": 16.98, "interband_onset_eV": null, "reflectance_percent": {"450 nm": 60, "550 nm": 51, "633 nm": 56, "650 nm": 56}, "permittivity_at_633_nm": {"ε1": -1.8, "ε2": 21}, "dip_in_reflectance": {"wavelength_nm": 520, "reflectance_percent": 49}, "interband_ε2": {"0.5 eV": 6.1, "0.75 eV": 22, "1 eV": 21, "1.25 eV": 28, "1.5 eV": 22, "2 eV": 19, "3 eV": 13, "5 eV": 6.7}, "plasmonic_quality_−ε1/ε2_at_633_nm": 0.08, "colour_CIELAB": {"L*": 77, "a*": 6, "b*": -6, "C*": 8}, "sunlight_absorbed_by_an_opaque_piece_percent": 41, "daylight_through_a_10_nm_film_percent": 24, "absorption_of_a_small_sphere_in_water_um2_per_um3": {"400 to 700 nm": 15, "700 to 1350 nm": 6.0}, "mean_interband_ε2_from_800_to_2500_nm": 21}, "ground_state": {"method": "r²SCAN", "program": "dft", "energy_above_hull_meV_per_atom": 50, "magnetic_order": "ferromagnetic"}, "notes_on_the_results": {"notes": ["The mean ε₁ first rises through zero at 1.16 eV, but with an ε₂ of 27 that is too damped to count as a plasmon. The lowest zero that is sharp, or has little loss, is the plasmon at 16.98 eV.", "Up to 8 eV, the mean ε₂ of the transitions between bands has local peaks of 28 at 1.2 eV and 22 at 2.6 eV. It is already over 1 at 0.3 eV, the lowest energy that is looked at, so no onset is given. A clear window, in which it stays under 1 just above the plasmon, is looked for only where the plasmon lies under 5 eV.", "The absorption of a small sphere of it in water has no strong, clear peak between 0.5 and 5 eV, but rises to 68 μm² per μm³ by 5 eV. The sphere's plasmon needs ε₁ near −3.5 and a small ε₂."]}, "run_times": {"this_property": ["r²SCAN single point with independent-particle optics (4 atoms, 17×17×17 k-mesh, 62 bands, k·p interpolation between the k-points, spin-polarised): 1.8 min on 4 vCPUs (AMD EPYC)."]}}